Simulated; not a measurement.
{"formula": "SrZn2O3", "space_group": "Immm", "property": "electronic permittivity and Born charges", "method": {"name": "HSE06 perturbation theory, with the ions held, on the structure from r²SCAN", "program": "dft", "known_error": "In our tests of HSE06 on 19 crystals without moments, the electronic permittivity was typically 2% from the measured one, and at worst 35% too low."}, "notes": ["The indices and the reflectance, at normal incidence, hold well below the gap and above the vibrations, and the polarisability is by Clausius and Mossotti's relation. A single permittivity is a mean over directions, and the single index and the reflectance follow from the mean electronic permittivity. The principal indices are listed lowest first, and the birefringence is their spread.", "Tensors have x along a and y in the plane of a and b, and a Born tensor is that of the atom at its site's listed position, with a row for each direction of the field. An element's sites are numbered in the structure's order.", "The structure's stability wasn't tested in HSE06.", "The remaining notes are on the crystal's structure and ground state.", "The gap of an oxide of Zn, Cd, In or tetravalent Sn in r²SCAN is often half the real one."], "values": {"electronic_permittivity": 3.86, "refractive_index": 1.97, "principal_refractive_indices": [1.945, 1.973, 1.979], "birefringence": 0.034, "reflectance_below_the_gap": 0.106, "electronic_polarisability_Å3_per_formula_unit": 8.61, "electronic_permittivity_tensor": [[3.78, 0, 0], [0, 3.89, 0], [0, 0, 3.92]], "born_charges_e": [{"site": "Sr", "mean": 2.59, "tensor": [[2.67, 0, 0], [0, 2.46, 0], [0, 0, 2.64]]}, {"site": "Zn", "mean": 2.15, "tensor": [[1.95, 0, 0], [0, 2.38, 0], [0, 0, 2.13]]}, {"site": "O1", "mean": -2.25, "tensor": [[-1.79, 0, 0], [0, -2.2, 0], [0, 0, -2.75]]}, {"site": "O2", "mean": -2.33, "tensor": [[-2.39, 0, 0], [0, -2.51, 0], [0, 0, -2.08]]}]}, "structure": {"cell": {"a": 3.322, "b": 4.261, "c": 10.433}, "sites": [["Sr", "2a", 0, 0, 0], ["Zn", "4i", 0, 0, 0.3119], ["O", "2c", 0.5, 0.5, 0], ["O", "4j", 0.5, 0, 0.1986]], "relaxed_in": "r²SCAN", "starting_structure": "a calculated one from the Open Quantum Materials Database"}, "ground_state": {"method": "r²SCAN", "program": "dft", "energy_above_hull_meV_per_atom": 33, "magnetic_order": "none"}, "run_times": {"this_property": ["HSE06 single point (6 atoms, 64 k-points): 7 s on 16 vCPUs (AMD EPYC).", "HSE06 DFPT permittivity and Born charges with their ground state (6 atoms, 64 k-points): 3.1 min on 16 vCPUs (AMD EPYC).", "HSE06 DFPT permittivity and Born charges with their ground state (6 atoms, 243 k-points, 400-point k-mesh for the field's response in a reduced basis, 1,176-point k-mesh for the sum of the electric susceptibility, 4×4×4 k-mesh for the exact exchange in that response): 7.2 min on 32 vCPUs (AMD EPYC).", "Together these used 4.7 vCPU-hours."]}}